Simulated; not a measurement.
{"formula": "Tl2SrSnCl6", "space_group": "R3", "property": "spin–orbit splittings at the band edges", "method": {"name": "r²SCAN with spin–orbit coupling", "program": "dft", "known_error": "In our tests on 11 semiconductors with no atom heavier than tellurium, r²SCAN's split-off energies were typically 5% under the measured ones (in Carrier and Wei, arXiv:cond-mat/0403409), while its gaps are usually too narrow, and its spin splittings have had only one test against measurement (Sakano et al., arXiv:1205.3005)."}, "notes": ["The bands, and so the gap, were made self-consistent with spin–orbit coupling, with no atom moved.", "Coordinates of k are in the reciprocal axes of the conventional cell.", "The remaining notes are on the crystal's structure and ground state.", "Without spin–orbit coupling, the gap in r²SCAN+rVV10 of a halide of Tl or Pb is typically about 10% too narrow.", "With spin–orbit coupling a gap in r²SCAN+rVV10 is usually too narrow, so it needn't be nearer the real one than the gap without."], "caution": "The crystal's structure or ground state is in some doubt; see the notes after the results.", "structure": {"cell": {"a": 7.859, "c": 17.593}, "sites": [["Tl", "3a", 0, 0, 0], ["Tl", "3a", 0, 0, 0.5004], ["Sr", "3a", 0, 0, 0.2378], ["Sn", "3a", 0, 0, 0.7377], ["Cl", "9b", 0.0777, 0.3748, 0.7984], ["Cl", "9b", 0.0918, 0.7234, 0.307]], "relaxed_in": "r²SCAN+rVV10", "starting_structure": "a calculated one from the Alexandria database"}, "values": {"r²SCAN_gap_without_the_coupling_eV": 3.46, "r²SCAN_gap_with_the_coupling_eV": 3.31, "valence_top_at": "zone-boundary point k = (0, 0, 1.5)", "conduction_bottom_at": "near k = (0.08, −0.04, 1.5)", "valence_spin_splitting_meV": 0, "valence_spin_splitting_coefficient_α_eV_Å": "under 0.05", "conduction_spin_splitting_meV": 28, "conduction_spin_splitting_coefficient_α_eV_Å": 0.21}, "ground_state": {"method": "r²SCAN+rVV10", "program": "dft", "energy_above_hull_meV_per_atom": 69, "magnetic_order": "none"}, "notes_on_the_results": {"notes": ["Without the coupling, neither edge is a threefold level that lies clear of the other bands, so no split-off energy is given.", "Spins at the valence edge: the band's two branches lie within 1 meV of each other. Near the zone-boundary point k = (0, 0, 1.5) they have no splitting that is linear in k, or one with a coefficient under 0.05 eV Å. The fit gives about 0.016, which is too small to be resolved here.", "Spins at the conduction edge: the band's two branches lie 28 meV apart. The edge lies 0.067 Å⁻¹ from the zone-boundary point k = (0, 0, 1.5), where time reversal makes them meet, and 8.9 meV lower than the band there. Near that point they part by 2αk, with a linear coefficient α of 0.21 eV Å across [0 0 1] and next to nothing along it. The spins point towards the point or away from it, in a radial pattern. Their component along any one axis makes up at most 49% of their squared length, with each direction of k weighted by its splitting squared. Rashba's pattern makes up 4% of the spins' squared length, with the same weights.", "The remaining notes are on the crystal's structure and ground state.", "The crystal's relaxation moved far from the starting structure."]}, "run_times": {"this_property": ["r²SCAN single point, 2 runs (10 atoms): 7 s (3×3×3 k-mesh) and 14 s (5×5×5 k-mesh) on 4 vCPUs (Intel Xeon).", "r²SCAN single point with band energies, 2 runs (10 atoms, 3×3×3 k-mesh): 9 s (bands at 3 k-points) and 18 s (bands at 48 k-points) on 4 vCPUs (Intel Xeon).", "r²SCAN+SOC single point with band energies (10 atoms, 3×3×3 k-mesh, with a search for the band edges over many further k-points): 15 s on 16 vCPUs (AMD EPYC).", "Together these used 7.2 vCPU-minutes."]}}